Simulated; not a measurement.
{"material": "amorphous Si₈₁P₁₉ oxide", "family": "silicate glasses and oxynitrides", "design": {"base": "Si", "second": "P", "second_percent": 19, "third": null, "third_percent": 0, "fourth": null, "fourth_percent": 0, "nitrogen": 0}, "nominal_atomic_percent": {"O": 67.69, "P": 6.14, "Si": 26.17}, "method": "One cell of this glass, which learned potentials quenched from the melt and DFT then relaxed. One cell's values scatter about the glass's. Springs kept the hot anions from pairing. So fast a quench leaves more disorder than a real glass has, and the composition may really crystallise or unmix. VASP then calculated the cells in r²SCAN+rVV10 at one k-point, without spin. A learned potential proposes how the ions follow a strain or a field, and directions in which it slides are pinned. That can leave one cell's modulus a fifth too high. The moduli are Voigt's averages, an upper bound. Neighbours are counted within 1.32 times the cation's usual distance to its three nearest anions, and their means are over the cations. The mean bond length averages each kind of bond's median. The formation energy is from the elements' crystals and molecules, with no correction. The electrons' responses are plain r²SCAN's. The spectrum is of independent electrons on a finer mesh, with the empty bands raised by HSE06's shift. Tauc's line is fitted where α is 30,000 to 200,000 per cm, and no gap is given where it ends well below the cells' lowest transitions. The index is at 633 nm, from ε∞ in a finite field, with that spectrum's dispersion.", "check_against_measurements": {"summary": "Against measurements on dense films and bulk glasses of oxides and oxynitrides, this method's mean error, and its root-mean-square error in a change, were: density 1% low and 5% (45 cases); Young's modulus 18% low and 21% (29 cases); index 1% high and 3% (34 cases); dielectric constant κ 3% low and 37% (76 cases); Tauc gap 13% low and 23% (31 cases, and 1 with no value). Over amorphous materials of all sorts, they were 1% high and 2% for 50 bond lengths, and 1% high and 13% for 53 coordination numbers. No formation energy or thermal conductivity was compared.", "properties": {"density": {"bar": "met", "least_change_taken_as_resolved": "12%"}, "Young's modulus": {"bar": "missed, with an error in a change of 21% (23% among films), against a bar of 11% and 64% for predicting no change", "least_change_taken_as_resolved": "26%"}, "refractive index": {"bar": "missed, with an error in a change of 4.1% among films, against a bar of 3.5% and 19% for predicting no change", "least_change_taken_as_resolved": "7%"}, "dielectric constant κ": {"bar": "missed, with an error in a change of 37% (45% among films), against a bar of 15% and 90% for predicting no change", "least_change_taken_as_resolved": "45%"}, "Tauc gap": {"bar": "missed, with an error in a change of 23%, against a bar of 9% and 39% for predicting no change", "least_change_taken_as_resolved": "26%"}, "mean bond length": {"bar": "missed, with an error in a change of 2.7% among films, against a bar of 2% and 22% for predicting no change", "least_change_taken_as_resolved": "4%"}, "mean coordination number": {"bar": "missed, with an error in a change of 13% (15% among films), against a bar of 10% and 69% for predicting no change", "least_change_taken_as_resolved": "17%"}}}, "atoms_in_the_cell": {"O": 67, "P": 6, "Si": 26}, "density_g_per_cm3": 2.194, "youngs_modulus_gpa": 58.233, "mean_coordination": 4.0, "mean_bond_length_angstrom": 1.608, "formation_energy_ev_per_atom": -2.807, "bulk_modulus_gpa": 33.156, "shear_modulus_gpa": 24.117, "failures": [], "structure_from_the_learned_potential": {"cubic_cell_side_angstrom": 11.465, "positions_angstrom": {"O": [[5.201, 5.768, 8.519], [4.658, 3.309, 7.686], [8.32, 4.946, 2.988], [6.283, 3.523, 3.209], [0.225, 11.291, 1.542], [9.707, 9.542, 1.483], [4.314, 11.201, 6.534], [2.757, 0.515, 4.421], [10.077, 10.486, 6.577], [0.398, 11.126, 4.791], [10.334, 5.708, 1.51], [7.351, 9.556, 2.677], [5.924, 9.763, 7.855], [7.374, 1.187, 3.789], [2.724, 3.763, 3.207], [3.061, 7.779, 1.768], [7.876, 6.475, 0.853], [5.26, 1.25, 2.269], [11.127, 1.536, 9.951], [0.186, 4.317, 3.307], [2.887, 2.63, 9.724], [9.021, 7.52, 2.988], [8.066, 3.397, 4.938], [4.181, 5.599, 1.942], [6.016, 2.029, 5.9], [10.721, 10.482, 10.716], [7.811, 5.281, 8.661], [2.192, 9.906, 5.94], [6.943, 7.551, 7.618], [11.442, 8.579, 5.38], [0.632, 4.019, 10.09], [3.889, 10.613, 9.071], [4.255, 1.012, 11.394], [1.806, 9.033, 3.565], [1.072, 2.89, 5.254], [9.926, 3.177, 0.12], [4.196, 7.031, 3.971], [0.767, 6.881, 2.79], [9.079, 7.754, 10.452], [7.656, 2.256, 1.434], [8.343, 0.932, 6.218], [9.328, 0.203, 8.646], [3.646, 3.458, 0.65], [6.587, 5.516, 4.771], [1.141, 3.071, 7.784], [6.637, 6.954, 10.241], [5.506, 7.74, 2.001], [10.672, 1.655, 6.788], [2.339, 7.338, 5.645], [2.88, 11.439, 1.876], [9.689, 3.528, 8.998], [5.164, 10.279, 1.293], [7.258, 2.843, 7.979], [5.645, 0.826, 8.328], [6.967, 9.062, 5.583], [7.101, 8.795, 0.234], [1.729, 1.701, 0.392], [1.618, 0.723, 6.699], [2.753, 4.935, 8.549], [9.593, 9.925, 4.046], [4.807, 7.995, 6.41], [3.987, 5.452, 6.228], [7.573, 3.265, 10.507], [0.752, 8.855, 0.987], [8.822, 0.872, 11.074], [1.599, 5.054, 1.226], [0.978, 1.838, 2.843]], "P": [[4.23, 7.044, 2.453], [7.265, 4.439, 4.058], [7.805, 7.514, 11.11], [6.218, 8.681, 6.768], [1.896, 11.351, 5.405], [4.737, 10.983, 7.929]], "Si": [[6.659, 6.391, 8.703], [7.474, 1.849, 5.257], [10.755, 3.109, 10.163], [4.392, 0.238, 1.352], [5.835, 2.205, 7.501], [0.737, 2.094, 6.614], [8.473, 2.39, 0.077], [4.159, 4.836, 7.73], [1.569, 8.643, 5.136], [3.904, 6.928, 5.618], [9.609, 0.473, 7.087], [1.515, 8.191, 2.236], [1.48, 0.805, 1.722], [11.065, 10.026, 0.77], [6.616, 2.007, 2.625], [10.702, 10.02, 5.194], [8.914, 9.139, 2.837], [3.142, 2.168, 11.224], [6.267, 9.169, 1.567], [1.267, 3.153, 3.696], [8.078, 3.736, 9.025], [8.902, 6.182, 2.098], [0.316, 5.451, 2.174], [10.017, 0.349, 10.094], [3.009, 4.417, 1.75], [1.861, 3.687, 9.06]]}}, "structure_relaxed_by_dft": {"cubic_cell_side_angstrom": 11.458, "positions_angstrom": {"O": [[5.215, 5.752, 8.515], [4.642, 3.302, 7.684], [8.305, 4.938, 2.982], [6.264, 3.527, 3.204], [0.202, 11.288, 1.531], [9.701, 9.519, 1.485], [4.309, 11.219, 6.519], [2.757, 0.519, 4.415], [10.066, 10.483, 6.577], [0.412, 11.121, 4.807], [10.328, 5.708, 1.505], [7.347, 9.552, 2.679], [5.907, 9.762, 7.824], [7.355, 1.188, 3.78], [2.723, 3.753, 3.202], [3.068, 7.775, 1.768], [7.869, 6.477, 0.858], [5.239, 1.253, 2.256], [11.125, 1.528, 9.957], [0.185, 4.316, 3.306], [2.886, 2.628, 9.721], [9.013, 7.511, 3.0], [8.043, 3.401, 4.929], [4.182, 5.594, 1.926], [6.003, 2.031, 5.895], [10.694, 10.462, 10.703], [7.826, 5.285, 8.641], [2.203, 9.902, 5.939], [6.932, 7.562, 7.621], [11.441, 8.574, 5.389], [0.633, 4.016, 10.09], [3.873, 10.609, 9.044], [4.238, 0.982, 11.379], [1.803, 9.027, 3.564], [1.073, 2.891, 5.255], [9.92, 3.181, 0.127], [4.182, 7.004, 3.957], [0.779, 6.872, 2.783], [9.081, 7.764, 10.465], [7.635, 2.262, 1.43], [8.342, 0.949, 6.21], [9.312, 0.215, 8.642], [3.664, 3.446, 0.647], [6.575, 5.52, 4.754], [1.154, 3.066, 7.786], [6.652, 6.944, 10.235], [5.509, 7.727, 2.014], [10.677, 1.649, 6.793], [2.348, 7.334, 5.645], [2.858, 11.424, 1.88], [9.684, 3.508, 8.992], [5.149, 10.261, 1.302], [7.243, 2.846, 7.975], [5.638, 0.821, 8.322], [7.01, 9.066, 5.588], [7.087, 8.78, 0.237], [1.723, 1.716, 0.405], [1.637, 0.726, 6.699], [2.758, 4.941, 8.556], [9.604, 9.925, 4.041], [4.831, 7.996, 6.362], [3.995, 5.448, 6.225], [7.568, 3.28, 10.501], [0.755, 8.856, 0.984], [8.815, 0.88, 11.071], [1.6, 5.039, 1.218], [0.958, 1.83, 2.851]], "P": [[4.23, 7.031, 2.444], [7.248, 4.44, 4.046], [7.806, 7.511, 11.111], [6.228, 8.684, 6.752], [1.915, 11.346, 5.41], [4.724, 10.981, 7.912]], "Si": [[6.668, 6.389, 8.696], [7.459, 1.85, 5.248], [10.753, 3.103, 10.165], [4.371, 0.224, 1.354], [5.82, 2.2, 7.496], [0.747, 2.094, 6.614], [8.464, 2.399, 0.082], [4.158, 4.834, 7.728], [1.574, 8.636, 5.137], [3.912, 6.92, 5.603], [9.6, 0.478, 7.084], [1.52, 8.189, 2.229], [1.46, 0.803, 1.725], [11.052, 10.011, 0.762], [6.594, 2.01, 2.617], [10.703, 10.015, 5.198], [8.91, 9.131, 2.844], [3.142, 2.157, 11.219], [6.261, 9.16, 1.575], [1.263, 3.149, 3.696], [8.076, 3.736, 9.013], [8.897, 6.176, 2.102], [0.318, 5.443, 2.166], [10.006, 0.344, 10.09], [3.014, 4.404, 1.743], [1.863, 3.691, 9.062]]}}, "run_times": ["melt and quench on the learned potential PET-MAD-S 1.6, 6 runs (99 atoms): 4,396 to 11,660 s each on 4 vCPUs (AMD EPYC, Intel Xeon).", "r²SCAN+rVV10 relaxation in VASP, 6 runs (99 atoms): 253 to 893 s each on 16 vCPUs (AMD EPYC, Intel Xeon).", "r²SCAN response to a field in VASP, 4 runs (99 atoms): 623 to 1,872 s each on 16 vCPUs (AMD EPYC, Intel Xeon).", "r²SCAN response to a field in VASP (again, by damped steps, as the Born charges had missed their sum rule), 4 runs (99 atoms): 1,149 to 2,749 s each on 16 vCPUs (AMD EPYC, Intel Xeon).", "r²SCAN+rVV10 force constants in VASP, 4 runs (99 atoms): 405 to 926 s each on 16 vCPUs (AMD EPYC, Intel Xeon).", "r²SCAN+rVV10 elastic constants in VASP, 6 runs (99 atoms): 726 to 920 s each on 16 vCPUs (AMD EPYC, Intel Xeon).", "HSE06 levels in VASP, 4 runs (99 atoms): 120 to 220 s each on 16 vCPUs (AMD EPYC, Intel Xeon).", "r²SCAN optical spectrum in VASP, 4 runs (99 atoms): 397 to 536 s each on 16 vCPUs (AMD EPYC, Intel Xeon)."]}